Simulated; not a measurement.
{"formula": "MnNbO4", "space_group": "Pm", "property": "band gap and magnetic moments under pressure", "method": {"name": "r²SCAN+U (U = 1.7 eV on Mn), from cells of slightly less and more volume with the shape and atoms relaxed, at 0 K", "program": "dft", "known_error": "In our tests of r²SCAN on nine mostly stiff crystals without moments, the gap's dE/d ln V was on average 1.0 eV from the measured one and its dE/dP 7 meV per GPa, though a soft crystal's error per GPa can be many times that, and those tests say nothing of a magnet's slopes."}, "notes": ["The remaining notes are on the crystal's structure and ground state.", "In our tests on oxides, the gap in r²SCAN with a U missed measured ones by 0.5 eV on average, and was about as often too wide as too narrow.", "r²SCAN+U can choose the wrong magnetic order, or give one to a crystal that really has none."], "caution": "Some of these results are doubtful; see the notes after them.", "structure": {"cell": {"a": 4.607, "b": 5.727, "c": 5.388, "beta": 96.54}, "sites": [["Mn", "2c", 0, 0.2426, 0], ["Nb", "1a", 0.4553, 0, 0.5294], ["Nb", "1b", 0.9366, 0.5, 0.4847], ["O", "1a", 0.2106, 0, 0.1843], ["O", "1a", 0.7684, 0, 0.8295], ["O", "1b", 0.1718, 0.5, 0.1928], ["O", "1b", 0.8071, 0.5, 0.8226], ["O", "2c", 0.2468, 0.246, 0.6523], ["O", "2c", 0.7154, 0.2468, 0.3615]], "relaxed_in": "r²SCAN+U (U = 1.7 eV on Mn)", "starting_structure": "a calculated one from the Alexandria database"}, "values": {"gap_slope_with_pressure_meV_per_GPa": null, "gap_slope_with_log_volume_eV": null, "least_direct_gap_slope_with_log_volume_eV": null, "log_moment_slope_with_log_volume": 0.12, "hydrostatic_bulk_modulus_GPa": 84.9}, "ground_state": {"method": "r²SCAN+U", "program": "dft", "energy_above_hull_meV_per_atom": 70, "band_gap_eV": 1.91, "magnetic_order": "antiferromagnetic"}, "notes_on_the_results": {"notes": ["With 2% less and more volume (steps of 0.02 in ln V), and the shape and atoms relaxed, in the same magnetic order, the pressure changes by +1.88 and −1.52 GPa, which is a bulk modulus of 84.9 GPa. Each 1% of volume changes a by 0.49%, b by 0.07% and c by 0.51%, and the angles too.", "The r²SCAN+U gap changes by −128 meV when squeezed and by +111 meV when stretched. Those make no single slope. The squeezed side alone gives a dE/d ln V of 6.38 eV and the stretched side 5.53, and neither counts as a result.", "The least direct gap changes by −121 meV when squeezed and by +108 meV when stretched. Those make no single slope. The squeezed side alone gives a dE/d ln V of 6.06 eV and the stretched side 5.40, and neither counts as a result.", "The integral of the spin density's size, which is 0.69 μB per atom, changes by −0.26% when squeezed and by +0.22% when stretched, so d ln m/d ln V is 0.12.", "The remaining notes are on the crystal's structure and ground state.", "Another structure of this formula, one built by analogy in space group Cmmm, lies 50 meV per atom below the crystal."]}, "run_times": {"this_property": ["r²SCAN+U relaxation in a fixed cell, 9 runs (12 atoms, 280 k-points, spin-polarised): from 30 s (5 steps) to 2.5 min (7 steps) on 16 vCPUs, summing to 11 min.", "r²SCAN+U single point with band energies, 3 runs (12 atoms, 280 k-points, spin-polarised): from 33 s to 45 s (both of those: bands at 114 k-points) on 16 vCPUs (Intel Xeon), summing to 1.9 min.", "Together these used 3.4 vCPU-hours."]}}